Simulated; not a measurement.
{"formula": "Zn2WO4", "space_group": "C2/c", "property": "point defect", "of": {"defect": "Nb on W's site"}, "method": {"name": "HSE06 supercell at one k-point, with the atoms held where r²SCAN left them after a search in PBEsol, and corrected for its size", "program": "VASP 6.6.1, with our DFT code for the band gap and the permittivities, and pydefect 0.10.1 for the correction"}, "notes": ["Charges from +1 to −1 were calculated, in a supercell of 70 atoms whose images lie 10.2 Å apart. There, at one mean-value k-point, away from Γ, VASP relaxed ten defect structures with PBEsol, and then, with r²SCAN, the best at each charge that the defect held. A relaxation stops, often at its first step in the second functional, once it is predicted to gain under 4 meV more in the first or 8 meV in the second, and that gain is counted. One that runs out of steps may have up to 50 meV left. The size correction (after Kumagai and Oba) uses a static permittivity of 13 to 31 by axis.", "Where Nb has a partly filled d or f shell, its levels are less sure, since its structures and spins come from semilocal functionals, and a hybrid too can misplace such a shell.", "Each charge's spin was chosen at a k-point that splits degenerate levels, and in PBEsol unless another came close there, so a higher one may be the true one. Only the nearest neighbours are listed, so longer bonds may be left out.", "A shallow level's depth isn't the hybrid's own, since the model takes its mass and permittivity from the study in r²SCAN.", "The remaining notes are on the crystal's structure and ground state.", "The gap in r²SCAN is typically 20 to 30% too narrow, by our tests."], "caution": "Some of these results are doubtful; see the notes after them.", "structure": {"cell": {"a": 7.924, "b": 10.906, "c": 4.787, "beta": 115.23}, "sites": [["Zn", "8f", 0.1433, 0.1192, 0.4662], ["W", "4e", 0, 0.6029, 0.25], ["O", "8f", 0.1522, 0.4502, 0.1577], ["O", "8f", 0.1512, 0.2948, 0.676]], "relaxed_in": "r²SCAN", "starting_structure": "a calculated one from the Open Quantum Materials Database"}, "values": {"host_band_gap_eV": 1.87, "stable_charges": [0, -1], "transition_levels": [{"charges": "0/-1", "above_valence_band_eV": 0.02, "below_conduction_band_eV": 1.85, "kind": "shallow acceptor"}]}, "ground_state": {"method": "r²SCAN", "program": "our DFT code", "energy_above_hull_meV_per_atom": 92, "magnetic_order": "none"}, "notes_on_the_results": {"notes": ["VASP then ran HSE06 on two of the defect's structures and on the perfect cell, with the atoms held. Those are the states that were stable in r²SCAN or might become so, with any other spin that lay lowest in PBEsol but that neither of the two could hold, and the hybrid hasn't tested any other charge. The valence-band top is the perfect cell's highest level, moved by r²SCAN's step from its k-point to the true top, and the gap of 1.9 eV is HSE06's by our DFT code. These values leave out spin–orbit coupling, which narrows the ground state's gap by 0.05 eV.", "As the Fermi level rises through the gap, the defect's charge goes from 0 to −1. (0/−1) is shallow: no deeper state of its hole was found, and a hydrogen-like model with a calculated band mass of 0.52 free-electron masses binds it by roughly 0.021 eV. No positive state was found to be stable in the gap.", "Counting from the valence-band top, the study from r²SCAN's energies, in the same gap, has (0/−1) shallow, about 0.021 eV from the valence-band top by a hydrogen-like model.", "At a charge of −1, it has 4 O at 1.86 to 1.99 Å, where W had 4 O at 1.78 to 1.90 Å.", "In HSE06 some of the charge is in a band at a charge of 0, so that state is left out.", "These further numbers aren't settled. A state at a charge of 0 isn't counted, since some of the charge is in a band. If it is counted, then by HSE06's own states, at 0 and −1, (0/−1) lies 0.21 eV above the valence-band top. The energy of so spread a hole depends on the cell. At its one k-point, the perfect crystal's highest filled level lies 0.07 eV below the valence-band top, and the hole gains up to 0.14 eV by exchange with itself."], "on_the_method": {"known_error": "Only two deep acceptors' levels were checked, which were 0.06 and 0.13 eV deeper than measured."}}, "run_times": {"this_property": ["Our DFT code, r²SCAN single point (14 atoms, 60 k-points): 7 s on 4 vCPUs (AMD EPYC).", "Our DFT code, HSE06 single point with band energies (14 atoms, 90 k-points, bands at 4 k-points): 2.4 min on 16 vCPUs (AMD EPYC).", "Our DFT code, r²SCAN single point with band energies (14 atoms, 96 k-points, bands at 4 k-points): 11 s on 4 vCPUs (AMD EPYC).", "Our DFT code, r²SCAN DFPT Γ-point phonons, permittivity and Born charges with their ground state (14 atoms, 144 k-points, further k-points of its own for the field's response): 2.7 min on 16 vCPUs (AMD EPYC).", "pydefect, finite-size charge corrections, 10 runs: 2 s each on 4 vCPUs (AMD EPYC), summing to 20 s.", "Its runs, timed or not, include those on the perfect crystal, and the semilocal search for the defect's structures."]}}